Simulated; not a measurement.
{"formula": "LiCaMgSiN3", "space_group": "C2/m", "property": "Seebeck coefficient against doping and temperature", "of": {"carriers": "electrons"}, "method": {"name": "Boltzmann equation at a constant relaxation time, on HSE06's bands with spin–orbit coupling, as our own script fitted them to its levels and r²SCAN's", "program": "The DFT code and BoltzTraP2 26.3.1", "known_error": "In our only tests with gaps over 1 eV in r²SCAN, on three oxides and TiCoSb, whose gaps reach 2.2 eV, it fell short of all 14 measured coefficients, typically by a third."}, "notes": ["BoltzTraP2 interpolated the bands from 320 k-points that symmetry leaves distinct, and misses further points near the edges by about 1 meV.", "Each mass is that of one parabolic band with as many electrons and the same conductivity or Seebeck coefficient.", "The values without an axis are for grains of all orientations side by side. In so low a symmetry the axes are the conductivity's principal ones, which are found anew at each doping and temperature.", "While one sign of carrier conducts, the coefficient depends on how the relaxation time changes with energy, and not on its length. The second set of values has scattering in proportion to the density of states, which in doped crystals missed measurements by more, nearly always falling short, and sometimes had the wrong sign.", "The highest power factor is sought among the dopings of 10¹⁷ to 10²¹ per cm³ that give the coefficient the carriers' own sign, and leave the Fermi level within 0.5 eV of the gap.", "Doping only moves the Fermi level in the static crystal's bands, which is crude at 10²¹ per cm³. Phonon drag and polarons are left out, and whether the crystal can be so doped or so heated isn't calculated.", "The remaining notes are on the crystal's structure and ground state.", "The gap in r²SCAN is typically 20 to 30% too narrow, by our tests."], "values": {"net_doping_per_cm3": [1e+18, 1e+19, 1e+20, 1e+21], "seebeck_coefficient_microvolt_per_K": {"300 K": [-452, -270, -139, -47], "600 K": [-602, -407, -227, -88], "900 K": [-674, -477, -286, -123]}, "seebeck_coefficient_with_scattering_by_density_of_states_microvolt_per_K": {"300 K": [-334, -147, -38, -19], "600 K": [-470, -276, -115, -36], "900 K": [-555, -359, -178, -55]}, "seebeck_coefficient_by_axis_microvolt_per_K": {"best conducting": {"300 K": [-480, -298, -154, -48], "600 K": [-622, -426, -240, -92], "900 K": [-688, -490, -296, -127]}, "second": {"300 K": [-429, -246, -127, -39], "600 K": [-583, -388, -211, -75], "900 K": [-654, -456, -266, -119]}, "third": {"300 K": [-439, -255, -120, -50], "600 K": [-584, -389, -214, -91], "900 K": [-668, -470, -282, -114]}}, "conductivity_over_relaxation_time_1e18_per_ohm_m_s": {"300 K": [0.056, 0.54, 4.4, 33], "600 K": [0.043, 0.42, 3.9, 31], "900 K": [0.036, 0.36, 3.5, 29]}, "conductivity_over_relaxation_time_by_axis_1e18_per_ohm_m_s": {"best conducting": {"300 K": [0.066, 0.66, 6.4, 55], "600 K": [0.062, 0.62, 6.1, 53], "900 K": [0.057, 0.57, 5.6, 49]}, "second": {"300 K": [0.056, 0.52, 3.8, 24], "600 K": [0.035, 0.35, 3.1, 22], "900 K": [0.027, 0.27, 2.6, 19]}, "third": {"300 K": [0.046, 0.43, 3.0, 20], "600 K": [0.03, 0.3, 2.6, 19], "900 K": [0.024, 0.24, 2.3, 18]}}, "fermi_level_above_the_conduction_band_bottom_eV": {"300 K": [-0.06, 0.01, 0.09, 0.28], "600 K": [-0.21, -0.08, 0.05, 0.26], "900 K": [-0.38, -0.2, -0.02, 0.23]}, "conductivity_mass_in_electron_masses": {"300 K": [0.5, 0.52, 0.64, 0.86], "600 K": [0.66, 0.67, 0.72, 0.9], "900 K": [0.78, 0.78, 0.81, 0.98]}, "seebeck_mass_in_electron_masses": {"300 K": [0.72, 0.8, 1.2, 1.6], "600 K": [1.2, 1.2, 1.3, 1.6], "900 K": [1.4, 1.4, 1.4, 1.5]}, "highest_power_factor_over_relaxation_time_1e10_W_per_m_K2_s": {"300 K": 9.0, "600 K": 26, "900 K": 45}, "doping_at_that_power_factor_per_cm3": {"300 K": 2e+20, "600 K": 5e+20, "900 K": 7e+20}, "seebeck_coefficient_at_that_power_factor_microvolt_per_K": {"300 K": -107, "600 K": -126, "900 K": -147}, "gap_of_these_bands_eV": 4.19}, "structure": {"cell": {"a": 5.55, "b": 9.82, "c": 5.984, "beta": 97.03}, "sites": [["Li", "4i", 0.1804, 0, 0.41], ["Ca", "4g", 0, 0.1804, 0], ["Mg", "4h", 0, 0.2648, 0.5], ["Si", "4i", 0.37, 0, 0.8216], ["N", "4i", 0.3081, 0, 0.1102], ["N", "8j", 0.2464, 0.3549, 0.3103]], "relaxed_in": "r²SCAN", "starting_structure": "a calculated one from the Materials Project"}, "ground_state": {"method": "r²SCAN", "program": "dft", "energy_above_hull_meV_per_atom": 3, "magnetic_order": "none"}, "notes_on_the_results": {"notes": ["The bands are r²SCAN's, corrected by a fit to HSE06's own levels at 53 k-points. Near the edges the fit misses a point that is left out of it by about 3 meV, on average.", "The bands have a gap of 4.19 eV, against a gap of 3.46 eV in r²SCAN with spin–orbit coupling.", "Within 0.3 eV of their bottom, the conduction bands have minima at Γ (one valley) and at the zone-boundary point k = (0, 1, 0) (one valley, 0.07 eV higher). Here k is in the reciprocal axes of the conventional cell. Valleys with a barrier of under 15 meV between them count as one."]}, "run_times": {"this_property": ["r²SCAN+SOC single point with band energies, 7 runs (14 atoms, 60 k-points): from 8 s (bands at 10 k-points) to 28 s (bands at 77 k-points) on 16 vCPUs (AMD EPYC), summing to 2.1 min.", "Gaussian-process model of a hybrid's correction to the bands, 3 runs: 2 s each on 4 vCPUs (Intel Xeon), summing to 6 s.", "HSE06+SOC single point with band energies, 2 runs (14 atoms, 3×3×3 k-mesh, light settings): 50 s (bands at 19 k-points) and 61 s (bands at 24 k-points) on 16 vCPUs (AMD EPYC).", "BoltzTraP2, band interpolation and Boltzmann transport (14 atoms, 8 bands, 320 irreducible k-points): 9 s on 4 vCPUs (Intel Xeon).", "BoltzTraP2, band interpolation and search for valleys (14 atoms, 8 bands, 320 irreducible k-points): 4 s on 4 vCPUs (Intel Xeon).", "Together these used 65 vCPU-minutes."]}}